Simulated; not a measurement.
{"pair": "He–Os", "atomic_numbers": [2, 76], "series": ["Short-range repulsion between He and another atom", "Short-range repulsion between Os and another atom"], "about": "The energy of two neutral atoms as they're pushed together, over that of the separate atoms in the same method. It sets how an ion scatters and slows in plasma etching, sputtering and implantation. Each value is that of the lowest electronic state found with the nuclei at rest. A real collision can be too fast to stay in that state, and can eject electrons, and in a solid the neighbours change the last few eV.", "method": "All-electron calculations in PySCF, spin-unrestricted, with scalar relativity (spin-free X2C), Gaussian nuclei, density fitting and no spin–orbit coupling. The basis is Dyall's uncontracted all-electron triple-zeta one, to which we added even-tempered diffuse functions, and d and f functions in its gaps. It has no counterpoise correction. Of the functionals, r²SCAN is the main one, and only ωB97M-V has a term for dispersion.", "search": "At each distance r²SCAN searched the spins and the numbers of filled σ, π, δ and φ orbitals, in the like double-zeta basis, with real orbitals and the symmetry C2v. It moved one electron at a time, tried the neighbouring distances' configurations and orbitals, and tried opposite spins on the two atoms. The other methods ranked up to twelve of its configurations within 2 eV of its lowest, in that basis. Its own lowest few and each of theirs were then run in the triple-zeta basis, where each method gives its lowest. They all start from r²SCAN's orbitals, so they can miss a state that it puts higher or lacks, as where Hartree–Fock would part the two spins further, or slide into another of the same symmetry. No solution's stability was tested, so one may be a saddle point, and too high. For each free atom, up to eight within 2 eV were run in every method. A d-block atom was also run from every high-spin filling of its s and d orbitals, and of their hybrids. Under about 100 eV, Hartree–Fock then made a like search of its own for the pair, and gives the lower of its two results. MP2 and CCSD(T) weren't run on that search's states.", "correlated_methods": "CCSD(T) is unrestricted MP2 in the triple-zeta basis, plus the difference between CCSD(T) and MP2 in the double-zeta one, without its highest empty orbitals. For the pair it's the lowest over the configurations that are lowest in r²SCAN, ωB97M-V or MP2. A run with an amplitude over 0.6 has broken down, and isn't counted, for the pair or for an atom. CCSD(T) also needs the same Hartree–Fock determinant in both bases. So under 100 eV it isn't given where a jump in the difference between their MP2 correlation energies suggests otherwise, as at about 0.2% of points. MP2 and CCSD(T) correlate the outer 32 of the 78 electrons, and are given only at distances where a gap still lies between those and the rest. In MP2 tests of four heavy pairs that freeze shallow shells, that raised the repulsion by up to 4% at 20 to 110 eV, and by up to 16% at a few eV.", "formulas": "ZBL, Kr–C and Molière aren't calculations of this pair. They're the general screened Coulomb formulas that simulators of sputtering and implantation use, with the last two on Firsov's screening length, as in SDTrimSP's manual (Mutzke et al., report IPP 2019-02).", "numerical_checks": "A sample of 89 pairs was searched again, about twice as widely. Atoms with open d shells are the hardest to search, and there is one such atom in 39 of those pairs, and two in 14. Of the sample's 1845 distances, the second search was over 0.05 eV lower at 5 (at worst by 0.08 eV, for Mg–La at 2.2 Å, or 4% of its energy of 2.11 eV), and the first at 4 (at worst by 0.12 eV, for Br–Zr at 2 Å, or 7.1% of its energy of -1.67 eV). At 24 test geometries of 12 pairs, a much finer grid, exact integrals on the same density, and dropping fewer nearly dependent functions each moved r²SCAN's repulsion by at most 0.004 eV, and at most 0.7%.", "lab_check": "This sort of pair hasn't been checked against measurements, which we have only for pairs of noble gases. Pairs of noble gases missed our check against 26 curves of 14 pairs, which were fitted to the scattering of fast beams between 1954 and 1974, and mostly come from one review (Leonas, Sov. Phys. Usp. 15, 266 (1973)). At the middles of those curves, from 0.4 to 78 eV, r²SCAN's closest approach is off by a mean 5.4% (the mark was 5%, the signed mean is +3.7% and the worst 13%), CCSD(T)'s by 5.4% and the ZBL formula's by 9.7%. In its changes between pairs, of a mean 0.61 Å, r²SCAN is off by 21% (the mark was a third), with the right sign in 219 of the 222 over 0.1 Å.", "doubts": ["All the methods lack spin–orbit coupling, which is strong in Os. In rough tests of six pairs with W, Pt, Pb or Bi (smeared r²SCAN without spin, in the double-zeta basis), it raised the repulsion by 8 to 48% at 2 to 5 eV, and moved it by up to 5% near 35 eV, and by at most 0.6% over 200 eV. So the last few eV are probably too low, and the free atom's spin needn't be the real one's."], "free_atoms_in_r²SCAN": {"He": {"spin": 0, "highest_filled_level_eV": -16.54}, "Os": {"spin": 4, "highest_filled_level_eV": -5.02}}, "energies_eV": [{"distance_Å": 0.1, "r²SCAN": 9339.2, "LDA": 9337.1, "PBE0": 9337.8, "ωB97M-V": 9338.5, "Hartree–Fock": 9338.6, "MP2": 9336.7, "CCSD(T)": 9337.1, "ZBL": 10309.0, "Kr–C": 9732.5, "Molière": 9309.8}, {"distance_Å": 0.125, "r²SCAN": 6377.2, "LDA": 6374.8, "PBE0": 6375.8, "ωB97M-V": 6376.5, "Hartree–Fock": 6376.6, "MP2": 6374.7, "CCSD(T)": 6375.0, "ZBL": 7114.8, "Kr–C": 6641.7, "Molière": 6364.6}, {"distance_Å": 0.15, "r²SCAN": 4549.8, "LDA": 4547.8, "PBE0": 4548.6, "ωB97M-V": 4549.2, "Hartree–Fock": 4549.1, "MP2": 4547.2, "CCSD(T)": 4547.5, "ZBL": 5155.8, "Kr–C": 4774.0, "Molière": 4585.4}, {"distance_Å": 0.2, "r²SCAN": 2518.0, "LDA": 2517.0, "PBE0": 2517.3, "ωB97M-V": 2517.7, "Hartree–Fock": 2517.2, "MP2": 2515.2, "CCSD(T)": 2515.5, "ZBL": 2975.4, "Kr–C": 2730.3, "Molière": 2649.6}, {"distance_Å": 0.25, "r²SCAN": 1530.5, "LDA": 1529.5, "PBE0": 1530.0, "ωB97M-V": 1530.4, "Hartree–Fock": 1530.2, "MP2": 1527.9, "CCSD(T)": 1528.3, "ZBL": 1864.1, "Kr–C": 1704.1, "Molière": 1688.2}, {"distance_Å": 0.3, "r²SCAN": 1001.8, "LDA": 1000.5, "PBE0": 1001.5, "ωB97M-V": 1002.0, "Hartree–Fock": 1002.5, "MP2": 999.6, "CCSD(T)": 1000.2, "ZBL": 1234.1, "Kr–C": 1125.4, "Molière": 1148.6}, {"distance_Å": 0.35, "r²SCAN": 688.0, "LDA": 686.1, "PBE0": 687.7, "ωB97M-V": 688.2, "Hartree–Fock": 689.6, "MP2": 685.9, "CCSD(T)": 686.6, "ZBL": 850.9, "Kr–C": 773.5, "Molière": 818.1}, {"distance_Å": 0.4, "r²SCAN": 485.5, "LDA": 483.7, "PBE0": 485.4, "ωB97M-V": 485.8, "Hartree–Fock": 487.7, "MP2": 483.7, "CCSD(T)": 484.5, "ZBL": 605.6, "Kr–C": 548.0, "Molière": 602.1}, {"distance_Å": 0.45, "r²SCAN": 349.0, "LDA": 347.1, "PBE0": 348.9, "ωB97M-V": 349.2, "Hartree–Fock": 351.3, "MP2": 347.3, "CCSD(T)": 348.1, "ZBL": 442.2, "Kr–C": 397.8, "Molière": 453.8}, {"distance_Å": 0.5, "r²SCAN": 254.7, "LDA": 252.9, "PBE0": 254.6, "ωB97M-V": 254.9, "Hartree–Fock": 257.0, "MP2": 253.1, "CCSD(T)": 253.9, "ZBL": 329.8, "Kr–C": 294.5, "Molière": 348.1}, {"distance_Å": 0.6, "r²SCAN": 141.3, "LDA": 139.6, "PBE0": 141.2, "ωB97M-V": 141.5, "Hartree–Fock": 143.5, "MP2": 140.1, "CCSD(T)": 140.8, "ZBL": 193.0, "Kr–C": 169.5, "Molière": 212.8}, {"distance_Å": 0.7, "r²SCAN": 81.94, "LDA": 80.3, "PBE0": 81.86, "ωB97M-V": 82.17, "Hartree–Fock": 84.24, "MP2": 81.04, "CCSD(T)": 81.7, "ZBL": 118.9, "Kr–C": 102.6, "Molière": 134.6}, {"distance_Å": 0.8, "r²SCAN": 48.79, "LDA": 47.16, "PBE0": 48.71, "ωB97M-V": 49.03, "Hartree–Fock": 51.14, "MP2": 48.15, "CCSD(T)": 48.74, "ZBL": 76.08, "Kr–C": 64.56, "Molière": 87.09}, {"distance_Å": 0.9, "r²SCAN": 29.31, "LDA": 27.72, "PBE0": 29.23, "ωB97M-V": 29.53, "Hartree–Fock": 31.62, "MP2": 28.87, "CCSD(T)": 29.39, "ZBL": 50.16, "Kr–C": 41.85, "Molière": 57.32}, {"distance_Å": 1.0, "r²SCAN": 17.59, "LDA": 16.05, "PBE0": 17.49, "ωB97M-V": 17.77, "Hartree–Fock": 19.76, "MP2": 17.3, "CCSD(T)": 17.71, "ZBL": 33.86, "Kr–C": 27.76, "Molière": 38.21}, {"distance_Å": 1.1, "r²SCAN": 10.53, "LDA": 9.064, "PBE0": 10.42, "ωB97M-V": 10.65, "Hartree–Fock": 12.52, "MP2": 10.38, "CCSD(T)": 10.65, "ZBL": 23.31, "Kr–C": 18.74, "Molière": 25.74}, {"distance_Å": 1.2, "r²SCAN": 6.355, "LDA": 4.964, "PBE0": 6.227, "ωB97M-V": 6.41, "Hartree–Fock": 8.14, "MP2": 6.356, "CCSD(T)": 6.468, "ZBL": 16.33, "Kr–C": 12.83, "Molière": 17.48}, {"distance_Å": 1.3, "r²SCAN": 4.03, "LDA": 2.651, "PBE0": 3.824, "ωB97M-V": 3.955, "Hartree–Fock": 5.532, "MP2": 4.119, "CCSD(T)": 4.07, "ZBL": 11.61, "Kr–C": 8.886, "Molière": 11.95}, {"distance_Å": 1.4, "r²SCAN": 2.701, "LDA": 1.43, "PBE0": 2.512, "ωB97M-V": 2.594, "Hartree–Fock": 4.012, "MP2": 2.914, "CCSD(T)": 2.759, "ZBL": 8.363, "Kr–C": 6.206, "Molière": 8.225}, {"distance_Å": 1.5, "r²SCAN": 2.003, "LDA": 0.862, "PBE0": 1.847, "ωB97M-V": 1.883, "Hartree–Fock": 3.148, "MP2": 2.286, "CCSD(T)": 2.087, "ZBL": 6.103, "Kr–C": 4.366, "Molière": 5.688}, {"distance_Å": 1.6, "r²SCAN": 1.653, "LDA": 0.667, "PBE0": 1.544, "ωB97M-V": 1.544, "Hartree–Fock": 2.478, "MP2": 1.958, "CCSD(T)": 1.772, "ZBL": 4.506, "Kr–C": 3.09, "Molière": 3.951}, {"distance_Å": 1.8, "r²SCAN": 0.977, "LDA": 0.604, "PBE0": 1.02, "ωB97M-V": 1.116, "Hartree–Fock": 1.546, "MP2": 1.21, "CCSD(T)": 1.208, "ZBL": 2.535, "Kr–C": 1.569, "Molière": 1.928}, {"distance_Å": 2.0, "r²SCAN": 0.538, "LDA": 0.33, "PBE0": 0.648, "ωB97M-V": 0.712, "Hartree–Fock": 1.003, "MP2": 0.789, "CCSD(T)": 0.791, "ZBL": 1.48, "Kr–C": 0.809, "Molière": 0.953}, {"distance_Å": 2.2, "r²SCAN": 0.311, "LDA": 0.191, "PBE0": 0.418, "ωB97M-V": 0.461, "Hartree–Fock": 0.664, "MP2": 0.505, "CCSD(T)": 0.514, "ZBL": 0.892, "Kr–C": 0.421, "Molière": 0.475}, {"distance_Å": 2.4, "r²SCAN": 0.182, "LDA": 0.104, "PBE0": 0.266, "ωB97M-V": 0.287, "Hartree–Fock": 0.435, "MP2": 0.314, "CCSD(T)": 0.321, "ZBL": 0.552, "Kr–C": 0.221, "Molière": 0.239}, {"distance_Å": 2.6, "r²SCAN": 0.106, "LDA": 0.048, "PBE0": 0.166, "ωB97M-V": 0.17, "Hartree–Fock": 0.28, "MP2": 0.186, "CCSD(T)": 0.191, "ZBL": 0.349, "Kr–C": 0.117, "Molière": 0.121}, {"distance_Å": 2.8, "r²SCAN": 0.061, "LDA": 0.014, "PBE0": 0.099, "ωB97M-V": 0.096, "Hartree–Fock": 0.178, "MP2": 0.105, "CCSD(T)": 0.108, "ZBL": 0.224, "Kr–C": 0.062, "Molière": 0.062}, {"distance_Å": 3.0, "r²SCAN": 0.035, "LDA": -0.004, "PBE0": 0.056, "ωB97M-V": 0.051, "Hartree–Fock": 0.112, "MP2": 0.055, "CCSD(T)": 0.058, "ZBL": 0.146, "Kr–C": 0.033, "Molière": 0.032}], "closest_approach": {"about": "The turning point of a head-on collision with that energy in the centre-of-mass frame, by interpolating each method's energies.", "values": [{"energy_eV": 1, "distance_Å": {"r²SCAN": 1.792, "LDA": 1.465, "PBE0": 1.809, "ωB97M-V": 1.853, "Hartree–Fock": 2.002, "MP2": 1.888, "CCSD(T)": 1.891, "ZBL": 2.154, "Kr–C": 1.936, "Molière": 1.986}, "formulas'_errors_in_%_of_r²SCAN's_distance": {"ZBL": 20.2, "Kr–C": 8.0, "Molière": 10.9}, "of_the_methods_but_Hartree–Fock": {"spread_in_%_of_r²SCAN's_distance": 23.8, "against_ZBL": "all stop the atoms closer together"}}, {"energy_eV": 3, "distance_Å": {"r²SCAN": 1.371, "LDA": 1.28, "PBE0": 1.355, "ωB97M-V": 1.363, "Hartree–Fock": 1.52, "MP2": 1.39, "CCSD(T)": 1.376, "ZBL": 1.74, "Kr–C": 1.609, "Molière": 1.676}, "formulas'_errors_in_%_of_r²SCAN's_distance": {"ZBL": 26.9, "Kr–C": 17.3, "Molière": 22.2}, "of_the_methods_but_Hartree–Fock": {"spread_in_%_of_r²SCAN's_distance": 8.0, "against_ZBL": "all stop the atoms closer together"}}, {"energy_eV": 10, "distance_Å": {"r²SCAN": 1.11, "LDA": 1.083, "PBE0": 1.108, "ωB97M-V": 1.112, "Hartree–Fock": 1.151, "MP2": 1.107, "CCSD(T)": 1.113, "ZBL": 1.345, "Kr–C": 1.268, "Molière": 1.348}, "formulas'_errors_in_%_of_r²SCAN's_distance": {"ZBL": 21.2, "Kr–C": 14.2, "Molière": 21.4}, "of_the_methods_but_Hartree–Fock": {"spread_in_%_of_r²SCAN's_distance": 2.6, "against_ZBL": "all stop the atoms closer together"}}, {"energy_eV": 30, "distance_Å": {"r²SCAN": 0.895, "LDA": 0.885, "PBE0": 0.895, "ωB97M-V": 0.897, "Hartree–Fock": 0.911, "MP2": 0.893, "CCSD(T)": 0.896, "ZBL": 1.032, "Kr–C": 0.981, "Molière": 1.061}, "formulas'_errors_in_%_of_r²SCAN's_distance": {"ZBL": 15.2, "Kr–C": 9.5, "Molière": 18.5}, "of_the_methods_but_Hartree–Fock": {"spread_in_%_of_r²SCAN's_distance": 1.3, "against_ZBL": "all stop the atoms closer together"}}, {"energy_eV": 100, "distance_Å": {"r²SCAN": 0.663, "LDA": 0.66, "PBE0": 0.663, "ωB97M-V": 0.663, "Hartree–Fock": 0.667, "MP2": 0.661, "CCSD(T)": 0.662, "ZBL": 0.738, "Kr–C": 0.705, "Molière": 0.768}, "formulas'_errors_in_%_of_r²SCAN's_distance": {"ZBL": 11.3, "Kr–C": 6.4, "Molière": 15.8}, "of_the_methods_but_Hartree–Fock": {"spread_in_%_of_r²SCAN's_distance": 0.5, "against_ZBL": "all stop the atoms closer together"}}, {"energy_eV": 300, "distance_Å": {"r²SCAN": 0.4737, "LDA": 0.4728, "PBE0": 0.4737, "ωB97M-V": 0.4739, "Hartree–Fock": 0.475, "MP2": 0.4729, "CCSD(T)": 0.4733, "ZBL": 0.517, "Kr–C": 0.4969, "Molière": 0.529}, "formulas'_errors_in_%_of_r²SCAN's_distance": {"ZBL": 9.1, "Kr–C": 4.9, "Molière": 11.7}, "of_the_methods_but_Hartree–Fock": {"spread_in_%_of_r²SCAN's_distance": 0.2, "against_ZBL": "all stop the atoms closer together"}}, {"energy_eV": 1000, "distance_Å": {"r²SCAN": 0.3002, "LDA": 0.3001, "PBE0": 0.3002, "ωB97M-V": 0.3002, "Hartree–Fock": 0.3003, "MP2": 0.3, "CCSD(T)": 0.3, "ZBL": 0.3277, "Kr–C": 0.3153, "Molière": 0.3197}, "formulas'_errors_in_%_of_r²SCAN's_distance": {"ZBL": 9.2, "Kr–C": 5.0, "Molière": 6.5}, "of_the_methods_but_Hartree–Fock": {"spread_in_%_of_r²SCAN's_distance": 0.1, "against_ZBL": "all stop the atoms closer together"}}, {"energy_eV": 3000, "distance_Å": {"r²SCAN": 0.1842, "LDA": 0.1841, "PBE0": 0.1841, "ωB97M-V": 0.1842, "Hartree–Fock": 0.1841, "MP2": 0.1841, "CCSD(T)": 0.1841, "ZBL": 0.1992, "Kr–C": 0.1909, "Molière": 0.1877}, "formulas'_errors_in_%_of_r²SCAN's_distance": {"ZBL": 8.1, "Kr–C": 3.6, "Molière": 1.9}, "of_the_methods_but_Hartree–Fock": {"spread_in_%_of_r²SCAN's_distance": 0.0, "against_ZBL": "all stop the atoms closer together"}}]}, "momentum_transfer_cross_section": {"about": "The classical scattering integral of 1 − cos θ over the impact area, at that energy in the centre-of-mass frame, by our own quadrature. A calculated curve counts only where it's positive, so the pair's attraction is left out. The nuclear stopping is the energy that the moving atom loses to one at rest, integrated over the impact area, and so is that area times half its loss in a head-on collision. It's for the elements' mean masses, and leaves out electronic stopping.", "values": [{"energy_eV": 100, "area_Å²": {"r²SCAN": 1.68, "LDA": 1.67, "PBE0": 1.68, "ωB97M-V": 1.69, "Hartree–Fock": 1.71, "MP2": 1.67, "CCSD(T)": 1.68, "ZBL": 2.13, "Kr–C": 1.94, "Molière": 2.3}, "formulas'_errors_in_%_of_r²SCAN's_area": {"ZBL": 26.6, "Kr–C": 15.4, "Molière": 36.9}, "nuclear_stopping": {"He on Os": {"energy_in_the_laboratory_eV": 102, "eV_Å²": {"r²SCAN": 6.93, "ZBL": 8.78}}, "Os on He": {"energy_in_the_laboratory_eV": 4853, "eV_Å²": {"r²SCAN": 329.0, "ZBL": 417.0}}}}, {"energy_eV": 300, "area_Å²": {"r²SCAN": 0.905, "LDA": 0.902, "PBE0": 0.905, "ωB97M-V": 0.905, "Hartree–Fock": 0.91, "MP2": 0.9, "CCSD(T)": 0.903, "ZBL": 1.09, "Kr–C": 1.01, "Molière": 1.17}, "formulas'_errors_in_%_of_r²SCAN's_area": {"ZBL": 20.7, "Kr–C": 11.1, "Molière": 29.6}, "nuclear_stopping": {"He on Os": {"energy_in_the_laboratory_eV": 306, "eV_Å²": {"r²SCAN": 11.2, "ZBL": 13.5}}, "Os on He": {"energy_in_the_laboratory_eV": 14558, "eV_Å²": {"r²SCAN": 532.0, "ZBL": 642.0}}}}, {"energy_eV": 1000, "area_Å²": {"r²SCAN": 0.395, "LDA": 0.395, "PBE0": 0.395, "ωB97M-V": 0.395, "Hartree–Fock": 0.396, "MP2": 0.394, "CCSD(T)": 0.394, "ZBL": 0.467, "Kr–C": 0.433, "Molière": 0.467}, "formulas'_errors_in_%_of_r²SCAN's_area": {"ZBL": 18.2, "Kr–C": 9.5, "Molière": 18.3}, "nuclear_stopping": {"He on Os": {"energy_in_the_laboratory_eV": 1021, "eV_Å²": {"r²SCAN": 16.3, "ZBL": 19.2}}, "Os on He": {"energy_in_the_laboratory_eV": 48527, "eV_Å²": {"r²SCAN": 774.0, "ZBL": 915.0}}}}, {"energy_eV": 3000, "area_Å²": {"r²SCAN": 0.159, "LDA": 0.159, "PBE0": 0.159, "ωB97M-V": 0.159, "Hartree–Fock": 0.159, "MP2": 0.158, "CCSD(T)": 0.159, "ZBL": 0.188, "Kr–C": 0.173, "Molière": 0.173}, "formulas'_errors_in_%_of_r²SCAN's_area": {"ZBL": 18.4, "Kr–C": 9.2, "Molière": 9.1}, "nuclear_stopping": {"He on Os": {"energy_in_the_laboratory_eV": 3063, "eV_Å²": {"r²SCAN": 19.6, "ZBL": 23.2}}, "Os on He": {"energy_in_the_laboratory_eV": 145580, "eV_Å²": {"r²SCAN": 933.0, "ZBL": 1100.0}}}}]}, "electronic_states": {"about": "In r²SCAN. The screening is the energy as a share of the bare nuclei's repulsion. The spin is the excess of electrons with one spin over those with the other, or 2S. Where S² is well over S(S + 1), the determinant mixes several spin states, and its spin needn't be the true ground state's. Other methods' spins are given where their lowest configuration's differs. A dipole is positive if the second atom's end is. The next configuration's energy is over the lowest's, and is given only where one that was run lies within 1 eV. It has to differ in its numbers of σ, π, δ or φ electrons, or of doubly filled orbitals.", "values": [{"distance_Å": 0.1, "screening": 0.427, "electrons": "27 σ, 32 π, 15 δ, 4 φ", "spin": 2, "S²": 2.0, "highest_filled_level_eV": -6.01, "dipole_D": 0.01, "next_configuration_eV": 0.77, "starts_tried": 16}, {"distance_Å": 0.125, "screening": 0.364, "electrons": "27 σ, 32 π, 15 δ, 4 φ", "spin": 2, "S²": 2.0, "highest_filled_level_eV": -5.9, "dipole_D": 0.02, "next_configuration_eV": 0.87, "starts_tried": 18}, {"distance_Å": 0.15, "screening": 0.312, "electrons": "27 σ, 32 π, 15 δ, 4 φ", "spin": 2, "S²": 2.0, "highest_filled_level_eV": -5.76, "dipole_D": 0.03, "next_configuration_eV": 0.97, "starts_tried": 17}, {"distance_Å": 0.2, "screening": 0.23, "electrons": "27 σ, 32 π, 15 δ, 4 φ", "spin": 2, "S²": 2.0, "highest_filled_level_eV": -5.54, "dipole_D": 0.08, "next_configuration_eV": 0.82, "starts_tried": 17}, {"distance_Å": 0.25, "screening": 0.175, "electrons": "27 σ, 32 π, 15 δ, 4 φ", "spin": 2, "S²": 2.0, "highest_filled_level_eV": -5.38, "dipole_D": 0.13, "next_configuration_eV": 0.6, "starts_tried": 20}, {"distance_Å": 0.3, "screening": 0.137, "electrons": "27 σ, 32 π, 15 δ, 4 φ", "spin": 2, "S²": 2.0, "highest_filled_level_eV": -5.17, "dipole_D": 0.21, "next_configuration_eV": 0.3, "starts_tried": 17}, {"distance_Å": 0.35, "screening": 0.11, "electrons": "28 σ, 32 π, 14 δ, 4 φ", "spin": 0, "S²": 1.0, "highest_filled_level_eV": -6.34, "dipole_D": 0.55, "spin_in_other_methods": {"LDA": 2, "PBE0": 2, "ωB97M-V": 2, "Hartree–Fock": 2, "MP2": 2, "CCSD(T)": 2}, "next_configuration_eV": 0.07, "starts_tried": 16}, {"distance_Å": 0.4, "screening": 0.0887, "electrons": "28 σ, 32 π, 14 δ, 4 φ", "spin": 0, "S²": 1.0, "highest_filled_level_eV": -6.37, "dipole_D": 0.68, "spin_in_other_methods": {"LDA": 2, "PBE0": 2, "ωB97M-V": 2, "Hartree–Fock": 2, "MP2": 2, "CCSD(T)": 2}, "next_configuration_eV": 0.45, "starts_tried": 16}, {"distance_Å": 0.45, "screening": 0.0717, "electrons": "28 σ, 32 π, 14 δ, 4 φ", "spin": 0, "S²": 1.0, "highest_filled_level_eV": -6.4, "dipole_D": 0.8, "spin_in_other_methods": {"LDA": 2, "PBE0": 2, "ωB97M-V": 2, "Hartree–Fock": 2, "MP2": 2, "CCSD(T)": 2}, "next_configuration_eV": 0.79, "starts_tried": 15}, {"distance_Å": 0.5, "screening": 0.0582, "electrons": "28 σ, 32 π, 14 δ, 4 φ", "spin": 0, "S²": 1.0, "highest_filled_level_eV": -6.44, "dipole_D": 0.91, "spin_in_other_methods": {"LDA": 2, "PBE0": 2, "ωB97M-V": 2, "Hartree–Fock": 2, "MP2": 2, "CCSD(T)": 2}, "starts_tried": 16}, {"distance_Å": 0.6, "screening": 0.0387, "electrons": "28 σ, 32 π, 14 δ, 4 φ", "spin": 0, "S²": 1.0, "highest_filled_level_eV": -6.48, "dipole_D": 1.08, "spin_in_other_methods": {"LDA": 2, "PBE0": 2, "ωB97M-V": 2, "Hartree–Fock": 2, "MP2": 2, "CCSD(T)": 2}, "starts_tried": 15}, {"distance_Å": 0.7, "screening": 0.0262, "electrons": "28 σ, 32 π, 14 δ, 4 φ", "spin": 0, "S²": 1.0, "highest_filled_level_eV": -6.4, "dipole_D": 1.15, "spin_in_other_methods": {"LDA": 2, "PBE0": 2, "ωB97M-V": 2, "Hartree–Fock": 2, "MP2": 2, "CCSD(T)": 2}, "starts_tried": 15}, {"distance_Å": 0.8, "screening": 0.0178, "electrons": "28 σ, 32 π, 14 δ, 4 φ", "spin": 0, "S²": 1.0, "highest_filled_level_eV": -6.25, "dipole_D": 1.1, "spin_in_other_methods": {"LDA": 2, "PBE0": 2, "ωB97M-V": 2, "Hartree–Fock": 2, "MP2": 2, "CCSD(T)": 2}, "starts_tried": 15}, {"distance_Å": 0.9, "screening": 0.0121, "electrons": "28 σ, 32 π, 14 δ, 4 φ", "spin": 0, "S²": 1.0, "highest_filled_level_eV": -6.09, "dipole_D": 0.96, "spin_in_other_methods": {"LDA": 2, "PBE0": 2, "ωB97M-V": 2, "Hartree–Fock": 2, "MP2": 2, "CCSD(T)": 2}, "starts_tried": 16}, {"distance_Å": 1.0, "screening": 0.00804, "electrons": "28 σ, 32 π, 14 δ, 4 φ", "spin": 0, "S²": 1.0, "highest_filled_level_eV": -5.94, "dipole_D": 0.78, "spin_in_other_methods": {"LDA": 2, "PBE0": 2, "ωB97M-V": 2, "Hartree–Fock": 2, "MP2": 2, "CCSD(T)": 2}, "starts_tried": 16}, {"distance_Å": 1.1, "screening": 0.00529, "electrons": "28 σ, 32 π, 14 δ, 4 φ", "spin": 0, "S²": 1.0, "highest_filled_level_eV": -5.8, "dipole_D": 0.57, "spin_in_other_methods": {"LDA": 2, "PBE0": 2, "ωB97M-V": 2, "Hartree–Fock": 2, "MP2": 2, "CCSD(T)": 2}, "next_configuration_eV": 0.9, "starts_tried": 16}, {"distance_Å": 1.2, "screening": 0.00348, "electrons": "28 σ, 32 π, 14 δ, 4 φ", "spin": 0, "S²": 1.0, "highest_filled_level_eV": -5.69, "dipole_D": 0.35, "spin_in_other_methods": {"LDA": 2, "PBE0": 2, "ωB97M-V": 2, "Hartree–Fock": 2, "MP2": 2, "CCSD(T)": 2}, "next_configuration_eV": 0.77, "starts_tried": 17}, {"distance_Å": 1.3, "screening": 0.00239, "electrons": "28 σ, 32 π, 14 δ, 4 φ", "spin": 2, "S²": 2.1, "highest_filled_level_eV": -4.88, "dipole_D": -0.26, "next_configuration_eV": 0.61, "starts_tried": 17}, {"distance_Å": 1.4, "screening": 0.00173, "electrons": "28 σ, 32 π, 14 δ, 4 φ", "spin": 2, "S²": 2.17, "highest_filled_level_eV": -4.83, "dipole_D": -0.65, "next_configuration_eV": 0.57, "starts_tried": 18}, {"distance_Å": 1.5, "screening": 0.00137, "electrons": "28 σ, 32 π, 14 δ, 4 φ", "spin": 2, "S²": 2.28, "highest_filled_level_eV": -4.81, "dipole_D": -1.04, "next_configuration_eV": 0.46, "starts_tried": 17}, {"distance_Å": 1.6, "screening": 0.00121, "electrons": "28 σ, 32 π, 14 δ, 4 φ", "spin": 2, "S²": 2.41, "highest_filled_level_eV": -4.81, "dipole_D": -1.39, "spin_in_other_methods": {"Hartree–Fock": 4, "MP2": 4}, "next_configuration_eV": 0.14, "starts_tried": 22}, {"distance_Å": 1.8, "screening": 0.000803, "electrons": "29 σ, 30 π, 15 δ, 4 φ", "spin": 4, "S²": 6.01, "highest_filled_level_eV": -4.71, "dipole_D": -1.75, "next_configuration_eV": 0.03, "starts_tried": 27}, {"distance_Å": 2.0, "screening": 0.000492, "electrons": "29 σ, 30 π, 15 δ, 4 φ", "spin": 4, "S²": 6.01, "highest_filled_level_eV": -4.68, "dipole_D": -1.37, "next_configuration_eV": 0.12, "starts_tried": 27}, {"distance_Å": 2.2, "screening": 0.000312, "electrons": "29 σ, 30 π, 15 δ, 4 φ", "spin": 4, "S²": 6.01, "highest_filled_level_eV": -4.72, "dipole_D": -1.03, "next_configuration_eV": 0.16, "starts_tried": 22}, {"distance_Å": 2.4, "screening": 0.000199, "electrons": "29 σ, 30 π, 15 δ, 4 φ", "spin": 4, "S²": 6.01, "highest_filled_level_eV": -4.78, "dipole_D": -0.75, "next_configuration_eV": 0.15, "starts_tried": 23}, {"distance_Å": 2.6, "screening": 0.000126, "electrons": "29 σ, 30 π, 15 δ, 4 φ", "spin": 4, "S²": 6.02, "highest_filled_level_eV": -4.85, "dipole_D": -0.53, "next_configuration_eV": 0.18, "starts_tried": 22}, {"distance_Å": 2.8, "screening": 7.81e-05, "electrons": "29 σ, 30 π, 15 δ, 4 φ", "spin": 4, "S²": 6.02, "highest_filled_level_eV": -4.9, "dipole_D": -0.37, "next_configuration_eV": 0.06, "starts_tried": 24}, {"distance_Å": 3.0, "screening": 4.77e-05, "electrons": "29 σ, 30 π, 15 δ, 4 φ", "spin": 4, "S²": 6.02, "highest_filled_level_eV": -4.94, "dipole_D": -0.25, "next_configuration_eV": 0.04, "starts_tried": 29}]}, "convergence_with_the_basis": [{"distance_Å": 0.2, "r²SCAN_eV": {"double_zeta": 2522.9, "triple_zeta": 2518.0, "quadruple_zeta": 2517.0}, "triple_over_quadruple_in_%": 0.0}, {"distance_Å": 0.5, "r²SCAN_eV": {"double_zeta": 257.1, "triple_zeta": 254.7, "quadruple_zeta": 254.0}, "triple_over_quadruple_in_%": 0.3}, {"distance_Å": 0.9, "r²SCAN_eV": {"double_zeta": 29.79, "triple_zeta": 29.31, "quadruple_zeta": 29.21}, "triple_over_quadruple_in_%": 0.3}, {"distance_Å": 1.4, "r²SCAN_eV": {"double_zeta": 2.678, "triple_zeta": 2.701, "quadruple_zeta": 2.702}, "triple_over_quadruple_in_%": 0.0}], "against_VASP": {"about": "How close VASP's PAW files can come. These are other runs than those above: r²SCAN without spin and with Fermi smearing of 0.3 eV, for the pair and its atoms, so that both codes treat spin and occupations alike. The values are free energies. VASP had its PBE-made files, a cubic box of 11 Å and the stated cutoff. Its error is against PySCF with all electrons, and includes those of its frozen cores, its overlapping spheres, its cutoff and its box, and that of PySCF's basis. The box's reached 3.5% in tests with Cs, at 3 eV. VASP's error is given as a percentage only where the all-electron repulsion is over 3 eV. A null is a run that didn't converge or finish, as VASP's may not where its spheres overlap far.", "values": [{"distance_Å": 0.6, "all_electrons_eV": 140.1, "VASP_eV": {"He and Os at 400 eV": 108.2, "He and Os_pv at 400 eV": 165.0, "He_GW and Os_sv_GW at 900 eV": 152.0}, "error_in_%": {"He and Os at 400 eV": -22.7, "He and Os_pv at 400 eV": 17.8, "He_GW and Os_sv_GW at 900 eV": 8.5}}, {"distance_Å": 0.7, "all_electrons_eV": 80.75, "VASP_eV": {"He and Os at 400 eV": 68.48, "He and Os_pv at 400 eV": 100.4, "He_GW and Os_sv_GW at 900 eV": 90.77}, "error_in_%": {"He and Os at 400 eV": -15.2, "He and Os_pv at 400 eV": 24.3, "He_GW and Os_sv_GW at 900 eV": 12.4}}, {"distance_Å": 0.8, "all_electrons_eV": 47.61, "VASP_eV": {"He and Os at 400 eV": 43.78, "He and Os_pv at 400 eV": 60.2, "He_GW and Os_sv_GW at 900 eV": 53.43}, "error_in_%": {"He and Os at 400 eV": -8.1, "He and Os_pv at 400 eV": 26.4, "He_GW and Os_sv_GW at 900 eV": 12.2}}, {"distance_Å": 0.9, "all_electrons_eV": 28.14, "VASP_eV": {"He and Os at 400 eV": 27.84, "He and Os_pv at 400 eV": 35.31, "He_GW and Os_sv_GW at 900 eV": 30.61}, "error_in_%": {"He and Os at 400 eV": -1.0, "He and Os_pv at 400 eV": 25.5, "He_GW and Os_sv_GW at 900 eV": 8.8}}, {"distance_Å": 1.0, "all_electrons_eV": 16.4, "VASP_eV": {"He and Os at 400 eV": 17.06, "He and Os_pv at 400 eV": 20.01, "He_GW and Os_sv_GW at 900 eV": 17.16}, "error_in_%": {"He and Os at 400 eV": 4.0, "He and Os_pv at 400 eV": 22.0, "He_GW and Os_sv_GW at 900 eV": 4.6}}, {"distance_Å": 1.1, "all_electrons_eV": 9.328, "VASP_eV": {"He and Os at 400 eV": 9.845, "He and Os_pv at 400 eV": 10.85, "He_GW and Os_sv_GW at 900 eV": 9.49}, "error_in_%": {"He and Os at 400 eV": 5.5, "He and Os_pv at 400 eV": 16.3, "He_GW and Os_sv_GW at 900 eV": 1.7}}, {"distance_Å": 1.2, "all_electrons_eV": 5.13, "VASP_eV": {"He and Os at 400 eV": 5.362, "He and Os_pv at 400 eV": 5.638, "He_GW and Os_sv_GW at 900 eV": 5.163}, "error_in_%": {"He and Os at 400 eV": 4.5, "He and Os_pv at 400 eV": 9.9, "He_GW and Os_sv_GW at 900 eV": 0.6}}, {"distance_Å": 1.3, "all_electrons_eV": 2.716, "VASP_eV": {"He and Os at 400 eV": 2.827, "He and Os_pv at 400 eV": 2.866, "He_GW and Os_sv_GW at 900 eV": 2.742}}, {"distance_Å": 1.4, "all_electrons_eV": 1.392, "VASP_eV": {"He and Os at 400 eV": 1.485, "He and Os_pv at 400 eV": 1.462, "He_GW and Os_sv_GW at 900 eV": 1.419}}, {"distance_Å": 1.5, "all_electrons_eV": 0.719, "VASP_eV": {"He and Os at 400 eV": 0.799, "He and Os_pv at 400 eV": 0.777, "He_GW and Os_sv_GW at 900 eV": 0.736}}, {"distance_Å": 1.6, "all_electrons_eV": 0.416, "VASP_eV": {"He and Os at 400 eV": 0.472, "He and Os_pv at 400 eV": 0.47, "He_GW and Os_sv_GW at 900 eV": 0.423}}, {"distance_Å": 1.8, "all_electrons_eV": 0.293, "VASP_eV": {"He and Os at 400 eV": 0.312, "He and Os_pv at 400 eV": 0.33, "He_GW and Os_sv_GW at 900 eV": 0.291}}]}, "run_times": ["a free atom's levels in PySCF, in r²SCAN and then Hartree–Fock, to choose its frozen core, 2 runs (1 atoms): 2 to 20 s each on 16 vCPUs (AMD EPYC).", "all-electron runs of a free atom in PySCF: a search of its configurations in r²SCAN, and then LDA, PBE0, ωB97M-V, Hartree–Fock, MP2 and CCSD(T), 2 runs (1 atoms): 6 to 469 s each on 16 vCPUs (AMD EPYC, Intel Xeon).", "all-electron runs of the pair at each distance in PySCF: a search of its configurations in r²SCAN, and then LDA, PBE0, ωB97M-V, Hartree–Fock, MP2 and CCSD(T) (2 atoms): 5,538 s on 32 vCPUs (Intel Xeon).", "a search of the pair's configurations, in all-electron Hartree–Fock in PySCF (2 atoms): 2,723 s on 16 vCPUs (Intel Xeon).", "all-electron runs of a free atom in PySCF, from each high-spin filling of its s and d orbitals: r²SCAN, LDA, PBE0, ωB97M-V, Hartree–Fock, MP2 and CCSD(T) (1 atoms): 828 s on 16 vCPUs (AMD EPYC).", "all-electron r²SCAN single points without spin in PySCF, of the pair and its atoms (2 atoms): 98 s on 16 vCPUs (AMD EPYC)."]}